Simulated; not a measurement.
{"formula": "TaCoIr", "space_group": "P6_3/mmc", "property": "magnetic ground state among collinear orders", "method": {"name": "r²SCAN", "program": "dft", "known_error": "On metals of V to Ni other than oxides and halides in our tests, it told rightly whether a magnet has a net moment or is an antiferromagnet in 82 of 96, made strong magnets' net moments 14% too large on average, and gave moments to 13 of 22 that have no magnetic order. Its competing phases and elements may have used any of our builds. Put on one zero, their energies agreed within 0.13 meV per atom in nine of ten, but about one magnetic run in fifty ended in another state."}, "notes": ["The moments are spins alone, and a site's is that within a sphere whose radius is about 0.4 of its atom's shortest bond.", "The values with spin–orbit coupling rest on a further run, with no atom moved and the spins started along c. All the others leave it out.", "r²SCAN puts the magnetic metals Cr, Fe and Co too low in energy beside many of their compounds, so one that has been made can seem unstable, most of all where that element is among its competing phases.", "Plain r²SCAN's moments in the antiferromagnetic metals that we tested were about right where the measured ones are large, but 1 to 2 μB too high where those are about 2 μB or less. Plain r²SCAN also gives moments, small or large, to many metals that have no magnetic order."], "caution": "Some of these results are doubtful; see the notes after them.", "values": {"magnetic_order": "antiferromagnetic", "kind_of_order_is_decided_in_this_method": true, "net_moment_μB_per_formula_unit": 0.0, "site_moments_μB": {"Ta": [0.12, -0.12], "Co": [0.98, -0.98]}, "with_spin_orbit": {"sizes_of_spin_moments_μB": {"Co": 0.98}}, "without_it_on_the_same_k_points": {"sizes_of_spin_moments_μB": {"Co": 0.97}}, "list_of_orders": [{"order": "the ground state's order (spins opposed in all of the Co–Co pairs at 3.63 Å, none at 4.24 Å and none at 7.35 Å)", "energy_meV_per_magnetic_atom": -3.2}, {"order": "parallel spins", "energy_meV_per_magnetic_atom": 0}, {"order": "spins opposed in half of the Co–Co pairs at 3.63 Å, none at 4.24 Å and none at 7.35 Å", "energy_meV_per_magnetic_atom": 6.8}, {"order": "spins opposed in 2/3 of the Co–Co pairs at 3.63 Å, 2/3 at 4.24 Å and 2/3 at 7.35 Å", "energy_meV_per_magnetic_atom": 9.1}]}, "structure": {"cell": {"a": 4.244, "c": 5.344}, "sites": [["Ta", "2c", "1/3", "2/3", 0.25], ["Co", "2d", "1/3", "2/3", 0.75], ["Ir", "2a", 0, 0, 0]], "relaxed_in": "r²SCAN", "starting_structure": "a calculated one from the Open Quantum Materials Database"}, "ground_state": {"method": "r²SCAN", "program": "dft", "energy_above_hull_meV_per_atom": 1}, "notes_on_the_results": {"notes": ["By their coarse meshes of k-points, the list's energies can be several meV off.", "Spins are opposed in all of the Co–Co pairs at 3.63 Å and in none at 4.24 Å. The spins form alternating (001) layers, 2.7 Å apart.", "This is the lowest state found from eight collinear starts. The list's distances and energies, per Co, are from rougher runs with fewer k-points, on the structure relaxed from parallel spins. With the full k-points, and relaxed only where that promised a gain, this state lies 4.4 meV per Co below parallel spins. Relaxing this order promised next to no gain, so its structure is the one to which the parallel start relaxed. The list leaves out further states, from +26 up."]}}